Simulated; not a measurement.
{"formula": "Sr8CaCu4Re3O24", "space_group": "Pm-3m", "property": "orbital make-up of the electronic states", "method": {"name": "r²SCAN+U (U = 3 eV on Cu), with Löwdin's projections of the states", "program": "our DFT code", "known_error": "In our tests on eleven compounds of Cr to Ni, VASP's U, which acts on other orbitals than our DFT code's, gave the d states 1 to 9 points more of the valence edge, in one made the lowest empty state another band's, and moved the d states' centre up by up to 0.4 eV and the anion's p down by up to 0.6 in the five where those were compared, while another choice of orbitals often changes a share by 10 to 60% of itself."}, "notes": ["Our DFT code projects the states on free atoms' orbitals, made orthogonal by Löwdin's method, and our own script averages over energy, so counts and shares are approximate.", "A shell's centre is the mean energy of the middle 80% of its filled states, over all its element's atoms, and its marks are the means around their 10% and 90% points. Its count includes its share of the bonds, so a formally empty shell has one too.", "What a shell has below the lowest energy that is counted, as in the 2s bands of N, O and F, is left out, so its count can be short.", "Energies are from the valence-band top, and states are counted down to −12 eV. A shell may have gaps between its marks, so its centre is a mean and needn't be a level. Weight in a distant band can pull a mark far out, and the centre too.", "The U lowers the filled states of the shell that it acts on and raises the empty ones, so these figures depend on its size.", "The shares of the highest filled and the lowest empty state are means over any states that are degenerate with them. Those within 0.3 eV can differ, since a flatter band nearby can outweigh that state.", "The rest of the states lies in shells that aren't named, such as most elements' outer s, or in no orbital, as between the atoms. Most metals' empty p shells aren't projected on, so their neighbours' counts and shares take in part of that weight.", "The empty d shells of Sr and Ca are projected on for the shares, and not for the counts.", "The d shells of Sr and Ca are wide enough to take in part of the neighbours' states, so their weight in the filled states can be too high.", "These states are calculated without spin–orbit coupling, which would split Re 5d.", "The remaining notes are on the crystal's structure and ground state.", "In our tests on ten oxides and oxychlorides of divalent Cu, the gap in r²SCAN with a U missed measured ones by 0.4 eV on average, and was from 1.0 too narrow to 0.4 too wide.", "r²SCAN+U can choose the wrong magnetic order, or give one to a crystal that really has none."], "caution": "The crystal's structure or ground state is in some doubt; see the notes after the results.", "structure": {"cell": {"a": 7.992}, "sites": [["Sr", "8g", 0.269, 0.269, 0.269], ["Ca", "1a", 0, 0, 0], ["Cu", "1b", 0.5, 0.5, 0.5], ["Cu", "3c", 0, 0.5, 0.5], ["Re", "3d", 0.5, 0, 0], ["O", "6e", 0.2706, 0, 0], ["O", "6f", 0.2456, 0.5, 0.5], ["O", "12h", 0.2349, 0.5, 0]], "relaxed_in": "r²SCAN+U (U = 3 eV on Cu)", "starting_structure": "a measured one from the Crystallography Open Database"}, "values": {"filled_shells": {"Cu 3d": {"electrons_per_atom": 9.1, "centre_eV": -3.69, "lower_mark_eV": -5.5, "upper_mark_eV": -1.2}, "Re 5d": {"electrons_per_atom": 3.8, "centre_eV": -5.98, "lower_mark_eV": -6.5, "upper_mark_eV": -4.8}, "O 2p": {"electrons_per_atom": 5.1, "centre_eV": -2.79, "lower_mark_eV": -5.9, "upper_mark_eV": -0.9}}, "shares_within_0.3_eV_of_the_valence_band_top_percent": {"O 2p": 67, "Cu 3d": 28, "the rest": 4}, "shares_within_0.3_eV_of_the_conduction_band_bottom_percent": {"O 2p": 49, "Cu 3d": 42, "Re 5d": 2, "Sr 4d": 1, "the rest": 7}, "shares_of_the_highest_filled_state_percent": {"O 2p": 83, "Cu 3d": 14, "the rest": 3}, "shares_of_the_lowest_empty_state_percent": {"O 2p": 48, "Cu 3d": 45, "Re 5d": 3, "the rest": 4}, "other_spins_edge_below_the_valence_band_top_eV": 0.03, "other_spins_edge_above_the_conduction_band_bottom_eV": 0.21, "top_and_bottom_have_opposite_spins": false}, "ground_state": {"method": "r²SCAN+U", "program": "our DFT code", "energy_above_hull_meV_per_atom": 59, "magnetic_order": "ferrimagnetic"}, "notes_on_the_results": {"notes": ["The remaining notes are on the crystal's structure and ground state.", "The electrons with a U may settle in several states, and this is the lowest that a search found in this cell."]}, "run_times": {"this_property": ["Our DFT code, r²SCAN+U single point with density of states, 2 runs (40 atoms, 4×4×4 k-mesh, 7×7×7 k-mesh for the density of states, spin-polarised): 55 s to 1.7 min each on 16 vCPUs.", "Of these, the runs added for the analysis of the shells (methods run: r²SCAN+U) used 27 vCPU-minutes.", "Of these, the runs added for the analysis of the band edges (methods run: r²SCAN+U) used 15 vCPU-minutes.", "A calculation may also rest on runs that weren't added for it."]}}